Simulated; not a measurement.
{"material": "amorphous Al₅₄Hf₃₂Mg₁₄ oxide", "family": "amorphous high-κ oxides", "design": {"base": "Al", "second": "Hf", "second_percent": 32, "third": "Mg", "third_percent": 14, "fourth": null, "fourth_percent": 0, "nitrogen": 0}, "nominal_atomic_percent": {"Al": 20.85, "Hf": 12.36, "Mg": 5.41, "O": 61.39}, "method": "One cell of this glass, which learned potentials quenched from the melt and DFT then relaxed. One cell's values scatter about the glass's. Springs kept the hot anions from pairing. So fast a quench leaves more disorder than a real glass has, and the composition may really crystallise or unmix. VASP then calculated the cells in r²SCAN+rVV10 at one k-point, without spin. A cell counts as relaxed if no force is over 0.15 eV/Å. A learned potential proposes how the ions follow a strain or a field, and directions in which it slides are pinned. That can leave one cell's modulus a fifth too high. The moduli are Voigt's averages, an upper bound. Neighbours are counted within 1.32 times the cation's usual distance to its three nearest anions, and their means are over the cations. The mean bond length averages each kind of bond's median. The formation energy is from the elements' crystals and molecules, whose runs had their own cutoff and k-meshes, with no correction. The electrons' responses are plain r²SCAN's. The spectrum is of independent electrons on a finer mesh, with the empty bands raised by HSE06's shift. Tauc's line is fitted where α is 30,000 to 200,000 per cm, and no gap is given where it ends well below the cells' lowest transitions. The index is at 633 nm, from ε∞ in a finite field, with that spectrum's dispersion.", "check_against_measurements": {"summary": "Against measurements on dense films and bulk glasses of oxides and oxynitrides, this method's mean error, and its root-mean-square error in a change, were: density 1% low and 5% (45 cases); Young's modulus 18% low and 21% (29 cases); index 1% high and 3% (34 cases); dielectric constant κ 3% low and 37% (76 cases); Tauc gap 13% low and 23% (31 cases, and 1 with no value). Over amorphous materials of all sorts, they were 1% high and 2% for 50 bond lengths, and 1% high and 13% for 53 coordination numbers. No formation energy or thermal conductivity was compared.", "properties": {"density": {"bar": "met", "least_change_taken_as_resolved": "12%"}, "Young's modulus": {"bar": "missed, with an error in a change of 21% (23% among films), against a bar of 11% and 64% for predicting no change", "least_change_taken_as_resolved": "26%"}, "refractive index": {"bar": "missed, with an error in a change of 4.1% among films, against a bar of 3.5% and 19% for predicting no change", "least_change_taken_as_resolved": "7%"}, "dielectric constant κ": {"bar": "missed, with an error in a change of 37% (45% among films), against a bar of 15% and 90% for predicting no change", "least_change_taken_as_resolved": "57%"}, "Tauc gap": {"bar": "missed, with an error in a change of 23%, against a bar of 9% and 39% for predicting no change", "least_change_taken_as_resolved": "26%"}, "mean bond length": {"bar": "missed, with an error in a change of 2.7% among films, against a bar of 2% and 22% for predicting no change", "least_change_taken_as_resolved": "4%"}, "mean coordination number": {"bar": "missed, with an error in a change of 13% (15% among films), against a bar of 10% and 69% for predicting no change", "least_change_taken_as_resolved": "17%"}}}, "atoms_in_the_cell": {"Al": 20, "Hf": 12, "Mg": 5, "O": 59}, "density_g_per_cm3": 5.733, "youngs_modulus_gpa": 127.723, "mean_coordination": 5.189, "mean_bond_length_angstrom": 1.953, "formation_energy_ev_per_atom": -3.369, "static_dielectric_constant": 12.772, "refractive_index": 1.844, "tauc_gap_ev": 5.752, "bulk_modulus_gpa": 118.979, "shear_modulus_gpa": 48.34, "electronic_dielectric_constant": 3.326, "hse06_gap_between_levels_at_gamma_ev": 5.37, "failures": [], "structure_from_the_learned_potential": {"cubic_cell_side_angstrom": 10.293, "positions_angstrom": {"Al": [[6.141, 4.91, 1.569], [9.114, 7.749, 3.246], [8.488, 4.97, 6.75], [2.98, 7.26, 6.072], [2.75, 3.548, 0.532], [0.431, 1.852, 3.686], [4.343, 9.762, 5.15], [3.033, 6.364, 10.121], [7.868, 5.956, 9.294], [5.53, 6.066, 6.934], [4.569, 2.662, 5.047], [0.594, 5.369, 2.239], [3.132, 4.068, 7.777], [6.78, 5.929, 4.17], [0.065, 7.62, 0.475], [7.257, 8.645, 10.178], [5.195, 4.159, 9.575], [10.078, 2.894, 0.885], [10.213, 7.717, 6.046], [8.852, 4.23, 3.574]], "Hf": [[5.434, 1.885, 7.602], [4.45, 9.181, 8.415], [6.905, 1.635, 0.051], [1.147, 9.724, 8.026], [4.516, 8.079, 1.984], [3.488, 5.317, 3.491], [7.017, 9.784, 3.188], [0.727, 6.096, 8.371], [1.698, 8.883, 3.326], [2.08, 0.437, 0.703], [10.265, 2.626, 8.329], [7.489, 9.625, 6.911]], "Mg": [[9.555, 0.082, 1.002], [4.754, 2.034, 2.356], [0.988, 4.474, 5.463], [2.192, 1.348, 5.749], [8.015, 2.083, 5.628]], "O": [[2.689, 5.8, 8.469], [4.388, 7.475, 7.146], [9.334, 5.061, 8.887], [2.646, 5.688, 5.306], [3.21, 9.677, 2.076], [1.142, 0.285, 4.155], [9.945, 6.871, 2.018], [5.19, 6.132, 2.541], [1.276, 6.226, 0.275], [4.035, 1.075, 4.502], [6.472, 5.437, 10.196], [7.91, 4.858, 5.102], [3.644, 2.734, 6.575], [4.84, 4.759, 7.835], [1.306, 4.029, 7.466], [7.603, 7.501, 4.039], [0.159, 7.975, 4.369], [0.699, 1.223, 7.127], [7.586, 0.086, 5.023], [1.528, 2.824, 4.627], [0.814, 9.097, 1.32], [8.498, 7.386, 10.153], [8.828, 9.333, 2.525], [3.143, 2.001, 1.287], [5.736, 3.264, 0.978], [0.444, 8.025, 9.078], [2.737, 9.743, 9.417], [5.263, 8.994, 3.783], [9.617, 4.195, 1.836], [1.109, 3.283, 10.088], [3.036, 8.548, 4.86], [5.333, 0.6, 9.272], [3.909, 4.972, 0.419], [9.089, 2.498, 4.002], [1.483, 7.707, 6.9], [7.517, 1.089, 7.584], [9.003, 3.289, 6.929], [6.413, 3.012, 8.863], [2.965, 10.035, 6.998], [8.815, 2.405, 10.079], [6.467, 1.047, 2.057], [9.436, 9.013, 6.917], [6.351, 8.58, 1.389], [3.652, 3.074, 9.186], [0.364, 1.533, 1.871], [0.485, 0.631, 9.606], [2.152, 4.468, 2.19], [7.235, 5.998, 7.563], [7.356, 4.902, 2.788], [6.12, 2.544, 5.816], [9.901, 6.068, 6.563], [4.097, 7.754, 10.249], [6.512, 8.576, 8.555], [2.753, 7.091, 2.642], [5.354, 5.932, 5.192], [4.529, 3.593, 3.592], [7.971, 10.213, 10.246], [0.032, 5.201, 3.942], [5.39, 10.029, 6.632]]}}, "structure_relaxed_by_dft": {"cubic_cell_side_angstrom": 10.276, "positions_angstrom": {"Al": [[6.118, 4.892, 1.556], [9.095, 7.735, 3.24], [8.463, 4.968, 6.723], [2.969, 7.245, 6.075], [2.756, 3.54, 0.53], [0.44, 1.854, 3.673], [4.314, 9.745, 5.173], [3.036, 6.356, 10.103], [7.856, 5.942, 9.278], [5.522, 6.059, 6.909], [4.562, 2.65, 5.03], [0.615, 5.365, 2.24], [3.121, 4.067, 7.747], [6.745, 5.918, 4.126], [0.066, 7.611, 0.474], [7.249, 8.62, 10.18], [5.193, 4.155, 9.541], [10.074, 2.9, 0.876], [10.187, 7.707, 6.048], [8.839, 4.23, 3.561]], "Hf": [[5.388, 1.905, 7.598], [4.443, 9.164, 8.412], [6.893, 1.628, 0.042], [1.134, 9.714, 8.002], [4.506, 8.072, 1.997], [3.488, 5.305, 3.517], [7.004, 9.754, 3.208], [0.726, 6.078, 8.361], [1.678, 8.86, 3.32], [2.074, 0.438, 0.695], [10.222, 2.615, 8.314], [7.475, 9.624, 6.939]], "Mg": [[9.539, 0.094, 1.001], [4.747, 2.008, 2.358], [0.97, 4.457, 5.467], [2.181, 1.348, 5.725], [8.006, 2.061, 5.628]], "O": [[2.695, 5.793, 8.449], [4.39, 7.466, 7.128], [9.313, 5.038, 8.871], [2.64, 5.662, 5.335], [3.197, 9.659, 2.073], [1.139, 0.287, 4.15], [9.96, 6.872, 2.029], [5.186, 6.117, 2.546], [1.279, 6.213, 0.271], [4.027, 1.067, 4.486], [6.453, 5.43, 10.17], [7.889, 4.872, 5.075], [3.625, 2.732, 6.549], [4.839, 4.74, 7.795], [1.299, 4.022, 7.46], [7.564, 7.495, 3.996], [0.142, 7.977, 4.375], [0.68, 1.221, 7.096], [7.574, 0.078, 5.039], [1.541, 2.833, 4.606], [0.814, 9.09, 1.314], [8.489, 7.361, 10.157], [8.817, 9.324, 2.522], [3.153, 1.995, 1.277], [5.727, 3.247, 0.968], [0.44, 8.014, 9.065], [2.724, 9.725, 9.39], [5.237, 8.974, 3.793], [9.621, 4.196, 1.835], [1.119, 3.28, 10.057], [3.015, 8.526, 4.858], [5.323, 0.601, 9.257], [3.915, 4.96, 0.402], [9.078, 2.494, 3.993], [1.476, 7.698, 6.899], [7.536, 1.104, 7.605], [8.995, 3.296, 6.89], [6.413, 3.011, 8.846], [2.972, 10.028, 6.97], [8.805, 2.4, 10.069], [6.464, 1.035, 2.057], [9.422, 9.008, 6.92], [6.336, 8.566, 1.4], [3.666, 3.057, 9.145], [0.384, 1.539, 1.861], [0.474, 0.632, 9.583], [2.171, 4.46, 2.179], [7.22, 5.992, 7.547], [7.348, 4.888, 2.76], [6.108, 2.523, 5.812], [9.878, 6.061, 6.559], [4.092, 7.748, 10.232], [6.497, 8.553, 8.563], [2.746, 7.068, 2.659], [5.329, 5.917, 5.165], [4.535, 3.586, 3.577], [7.961, 10.187, 10.227], [0.041, 5.197, 3.942], [5.392, 10.02, 6.636]]}}, "run_times": ["melt and quench on the learned potential PET-MAD-S 1.6 (with VASP's single points, to correct its pressure), 6 runs (96 to 101 atoms): 4,466 to 6,613 s each on 4 vCPUs (AMD EPYC, Intel Xeon).", "r²SCAN+rVV10 relaxation in VASP, 6 runs (96 to 101 atoms): 215 to 452 s each on 16 vCPUs (AMD EPYC, Intel Xeon).", "r²SCAN response to a field in VASP, 4 runs (96 to 101 atoms): 605 to 1,714 s each on 16 vCPUs (AMD EPYC, Intel Xeon).", "r²SCAN+rVV10 force constants in VASP, 4 runs (96 to 101 atoms): 417 to 769 s each on 16 vCPUs (AMD EPYC).", "r²SCAN+rVV10 elastic constants in VASP, 6 runs (96 to 101 atoms): 660 to 1,161 s each on 16 vCPUs (AMD EPYC).", "HSE06 levels in VASP, 4 runs (96 to 101 atoms): 131 to 203 s each on 16 vCPUs (AMD EPYC).", "r²SCAN optical spectrum in VASP, 4 runs (96 to 101 atoms): 441 to 584 s each on 16 vCPUs (AMD EPYC, Intel Xeon)."]}